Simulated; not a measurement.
{"material": "amorphous SiO₂/largely crystalline HfO₂ with an oxide layer of 50% Ce and 50% Gd", "family": "dipole layers between amorphous silica and largely crystalline hafnia", "design": {"dopant": "Ce", "codopant": "Gd", "share": 50}, "added_cations_1e14_per_cm2": {"Ce": 3.63, "Gd": 3.63}, "method": "Learned potentials made this structure. NEP89 quenched the two films, and PET-MAD relaxed them, and then, with every mass set to 25 u, melted the middle of the stack at 5000 K, held it at 3200 K for 4.5 ps, cooled it to 1400 K in 9 ps and then to 100 K, and relaxed it. r²SCAN in VASP at 420 eV (PAW, Γ point, dipole correction) then relaxed it for up to 12 steps, towards 0.12 eV/Å. Atoms tagged 0 stayed where the potentials put them, and those tagged 2 moved as one body. A threshold shift is the vacuum step of a blank, which is the same stack with a layer of HfO₂, less this stack's. The learned potential is poor for open 4f shells, so it melted Y in place of Gd, and only the DFT relaxation tells the two apart. There Gd is trivalent, with its 4f electrons held in the core, so their levels are left out of the gap. Our DFT code has no PAW file of Eu, Gd or Yb with 4f in the core, so VASP calculated these cells. The undoped ones are our DFT code's.", "check_against_measurements": "This method missed its check: for six elements, differences between mean shifts were 0.32 V off, where 0.25 was allowed and predicting no change gives 0.44. That supports a large change's direction, and not its size. The other quantities are unchecked. No measured shift was compared for Ce. Measured with Gd alone, in other stacks: about −0.35 V from a cap of unknown dose, though +0.11 V without the gate's silicon overlayer (Caraveo-Frescas et al., Applied Physics Letters, 2012).", "limits": "There is no silicon channel, gate metal or fixed charge, and the layer was put at the interface by hand. The potentials have no explicit long-range electrostatics. PET-MAD's energies favour large dipoles more than r²SCAN's do, so it probably exaggerates differences between layers. The slab's free faces can set its gap. The melt's height is fixed by an assumed volume for each oxide, which the added thickness mostly repeats.", "note": "This is one small glass. Its step scatters from glass to glass by 0.6 to 1.2 V, depending on the layer, so only the mean of many is a prediction. A state's shares are of its weight inside VASP's PAW spheres, and another division would give other shares.", "zero_of_the_shifts": "The blank only adds HfO₂ to HfO₂, which should shift nothing, yet its vacuum step lies 0.26 ± 0.05 V from that of the stack with no layer, for an unknown cause. So the zero of these shifts is unsure by about that much, and those from the blank were mostly more negative than the measured ones.", "threshold_shift_of_all_cells_V": {"mean": -0.372, "standard_error": 0.061, "cells": 125, "mean_from_the_stack_with_no_layer": -0.116}, "r2SCAN": {"vacuum_step_hafnia_less_silica_eV": -0.428, "slab_gap_eV": 0.34, "highest_filled_state_shares": {"O": 0.94, "Si": 0.0, "Hf": 0.06, "Gd": 0.0, "Ce": 0.0}, "lowest_empty_state_shares": {"O": 0.01, "Si": 0.0, "Hf": 0.0, "Gd": 0.0, "Ce": 0.99}, "threshold_shift_V": -1.393, "largest_force_left_eV_per_angstrom": 0.151, "dopants": {"Ce": {"effective_coordination_number": 5.2, "oxygen_bond_angstrom": 2.261, "share_of_its_oxygens_on_Si": 0.41, "share_of_its_oxygens_on_Hf": 0.73}, "Gd": {"effective_coordination_number": 4.91, "oxygen_bond_angstrom": 2.278, "share_of_its_oxygens_on_Si": 0.83, "share_of_its_oxygens_on_Hf": 0.28}}, "Si_O_Si_bridges": 37, "oxygens_on_one_Si": 22, "O_O_bonds": 0}, "structure_from_the_learned_potentials": {"cell_angstrom": [10.5, 10.5, 29.0], "elements": "O O Si O O O O O O Si Si Si Si O O Si O Si O O O Si Si O O Si O O Si O O O O Si O Si Si O O Si O O O O O O O O Si O O O Si O O O O Si Si Si Si O Si Si O O O O O Si O O Hf O O Hf O Hf Hf O O O Hf Hf O O Hf O Hf O Hf O O O Hf O Hf O O O O O Hf O O O O O O O O O O O O O O O O Hf O O Hf Hf O O O Hf O O Hf Hf O O O Hf O O Hf Hf O Hf Hf Hf Gd Gd O O Ce O O Gd Ce O O Ce O O Ce Gd O O O O O O", "tags": "1100100101001000111011101110101010011110011010010110010101100001001110102121212121212111222222121111122122221112111121111112112222112222122121221111111111111111111111", "positions_angstrom": [[7.796, 2.805, 16.83], [4.217, 8.53, 9.704], [0.344, 5.976, 6.014], [9.718, 9.804, 5.202], [3.847, 3.901, 10.33], [4.152, 6.838, 7.701], [7.251, 0.693, 5.087], [7.789, 5.528, 11.631], [0.529, 8.757, 7.321], [8.159, 9.174, 10.234], [0.458, 9.596, 8.693], [3.5, 6.407, 6.274], [5.873, 7.607, 13.6], [6.832, 5.11, 6.564], [0.654, 3.058, 7.745], [5.507, 4.121, 6.432], [7.118, 10.228, 9.551], [1.39, 6.524, 12.182], [7.985, 5.49, 8.964], [6.113, 8.684, 7.706], [2.349, 1.946, 9.612], [5.294, 3.994, 9.514], [7.262, 6.114, 10.26], [4.323, 5.068, 5.817], [0.066, 5.967, 16.009], [1.233, 0.297, 15.835], [9.226, 4.316, 14.113], [5.189, 3.599, 7.94], [0.812, 2.092, 9.042], [5.562, 2.706, 5.56], [3.192, 4.545, 15.436], [8.28, 10.356, 7.29], [5.142, 3.376, 12.799], [6.818, 10.139, 7.973], [4.544, 0.043, 5.17], [6.298, 2.221, 16.622], [3.155, 2.464, 10.898], [2.73, 9.443, 11.916], [9.613, 9.216, 9.529], [5.759, 1.071, 5.724], [3.595, 9.379, 7.321], [5.421, 7.398, 12.06], [6.291, 3.012, 10.344], [9.48, 6.137, 6.943], [10.112, 0.189, 16.04], [8.721, 3.647, 7.294], [3.735, 7.748, 5.312], [1.666, 9.135, 9.63], [0.486, 8.895, 5.687], [10.41, 2.551, 10.269], [0.309, 5.381, 11.865], [1.92, 6.02, 6.491], [4.563, 8.34, 8.125], [8.339, 9.615, 11.761], [1.916, 9.595, 5.242], [5.69, 5.54, 9.982], [0.292, 7.362, 5.117], [2.838, 8.556, 10.563], [5.788, 2.304, 11.751], [8.717, 0.44, 5.818], [3.476, 9.358, 5.692], [0.119, 4.393, 5.535], [10.071, 3.192, 6.529], [8.25, 0.415, 12.748], [9.642, 1.796, 5.817], [0.574, 0.648, 8.317], [2.413, 6.995, 10.959], [3.84, 0.98, 15.911], [7.013, 1.408, 12.314], [8.234, 5.179, 7.431], [7.515, 7.705, 10.131], [5.866, 0.78, 7.32], [6.802, 5.863, 22.387], [8.87, 5.416, 18.028], [5.053, 6.977, 22.096], [8.988, 4.376, 16.112], [6.801, 4.49, 23.859], [7.459, 7.155, 17.78], [1.554, 3.2, 23.487], [3.872, 6.986, 16.469], [3.304, 4.491, 23.858], [6.714, 0.21, 20.327], [8.553, 8.45, 23.483], [5.096, 5.252, 15.986], [1.556, 9.705, 21.9], [1.648, 0.774, 17.349], [8.591, 4.495, 19.855], [2.916, 2.942, 19.108], [3.302, 5.863, 22.384], [3.302, 9.74, 23.859], [10.303, 0.617, 22.383], [10.303, 4.493, 23.86], [3.303, 2.05, 23.913], [6.803, 7.3, 23.912], [3.469, 1.217, 18.191], [1.554, 4.454, 21.903], [3.268, 6.68, 18.527], [10.257, 3.175, 19.634], [4.418, 9.866, 17.899], [7.455, 7.604, 13.873], [6.618, 8.348, 19.201], [8.551, 4.455, 21.904], [8.553, 3.199, 23.486], [3.711, 8.009, 19.821], [10.303, 2.052, 23.911], [3.302, 7.299, 23.909], [5.053, 1.728, 22.096], [10.303, 7.302, 23.911], [4.917, 5.391, 18.072], [6.488, 0.683, 16.057], [9.04, 7.929, 16.736], [8.551, 9.704, 21.899], [1.643, 7.76, 17.588], [9.942, 0.41, 20.036], [5.306, 2.196, 17.943], [5.269, 6.142, 14.185], [8.552, 6.979, 22.095], [1.68, 9.367, 15.114], [6.89, 5.609, 20.188], [5.017, 9.469, 19.828], [3.627, 0.52, 20.083], [7.215, 3.095, 19.622], [1.533, 4.218, 19.82], [6.802, 0.614, 22.386], [5.51, 3.235, 15.602], [3.274, 5.403, 20.237], [10.302, 9.743, 23.852], [1.554, 8.45, 23.483], [5.052, 9.701, 21.902], [1.554, 1.731, 22.096], [8.353, 9.633, 19.8], [10.476, 6.799, 18.121], [5.054, 4.452, 21.901], [6.804, 2.05, 23.912], [6.804, 9.741, 23.858], [5.053, 8.447, 23.485], [10.404, 5.711, 20.212], [8.553, 1.73, 22.095], [3.302, 0.614, 22.387], [8.272, 9.712, 16.082], [1.552, 6.98, 22.094], [4.999, 9.802, 15.979], [10.302, 5.865, 22.387], [5.054, 3.199, 23.485], [3.502, 2.638, 14.48], [8.986, 6.313, 13.202], [5.018, 8.824, 14.265], [8.093, 10.304, 14.198], [9.912, 1.594, 18.126], [8.32, 0.017, 17.954], [4.421, 1.483, 11.278], [10.484, 3.195, 12.291], [1.999, 6.654, 15.485], [1.604, 5.406, 18.228], [2.489, 6.004, 13.26], [5.292, 3.925, 19.682], [9.111, 7.851, 19.186], [10.367, 3.146, 16.797], [1.036, 10.015, 13.049], [4.442, 5.549, 12.16], [0.489, 7.717, 12.886], [9.737, 1.096, 12.652], [2.254, 2.749, 12.226], [6.581, 8.57, 16.55], [7.092, 5.644, 16.321], [1.531, 1.313, 14.557]]}, "structure_after_r2SCAN": {"cell_angstrom": [10.5, 10.5, 29.0], "elements": "O O Si O O O O O O Si Si Si Si O O Si O Si O O O Si Si O O Si O O Si O O O O Si O Si Si O O Si O O O O O O O O Si O O O Si O O O O Si Si Si Si O Si Si O O O O O Si O O Hf O O Hf O Hf Hf O O O Hf Hf O O Hf O Hf O Hf O O O Hf O Hf O O O O O Hf O O O O O O O O O O O O O O O O Hf O O Hf Hf O O O Hf O O Hf Hf O O O Hf O O Hf Hf O Hf Hf Hf Gd Gd O O Ce O O Gd Ce O O Ce O O Ce Gd O O O O O O", "tags": "1100100101001000111011101110101010011110011010010110010101100001001110102121212121212111222222121111122122221112111121111112112222112222122121221111111111111111111111", "positions_angstrom": [[8.166, 2.701, 16.715], [4.223, 8.574, 9.699], [0.344, 5.976, 6.014], [9.718, 9.804, 5.202], [3.928, 3.825, 10.336], [4.152, 6.838, 7.701], [7.251, 0.693, 5.087], [7.839, 5.49, 11.654], [0.529, 8.757, 7.321], [8.172, 9.145, 10.21], [0.458, 9.596, 8.693], [3.5, 6.407, 6.274], [5.944, 7.586, 13.508], [6.832, 5.11, 6.564], [0.654, 3.058, 7.745], [5.507, 4.121, 6.432], [7.122, 10.213, 9.553], [1.444, 6.579, 12.194], [8.009, 5.484, 8.968], [6.113, 8.684, 7.706], [2.402, 1.891, 9.612], [5.363, 3.951, 9.514], [7.299, 6.086, 10.285], [4.323, 5.068, 5.817], [0.524, 5.78, 16.105], [1.69, 0.04, 15.898], [9.514, 4.254, 14.118], [5.189, 3.599, 7.94], [0.862, 2.085, 9.029], [5.562, 2.706, 5.56], [3.572, 4.507, 15.345], [8.28, 10.356, 7.29], [5.314, 3.28, 12.8], [6.818, 10.139, 7.973], [4.544, 0.043, 5.17], [6.676, 2.086, 16.584], [3.25, 2.387, 10.888], [2.706, 9.515, 11.918], [9.603, 9.165, 9.47], [5.759, 1.071, 5.724], [3.595, 9.379, 7.321], [5.371, 7.361, 12.014], [6.379, 2.949, 10.304], [9.48, 6.137, 6.943], [10.558, -0.041, 15.94], [8.721, 3.647, 7.294], [3.735, 7.748, 5.312], [1.666, 9.156, 9.638], [0.486, 8.895, 5.687], [10.489, 2.586, 10.257], [0.363, 5.457, 11.83], [1.92, 6.02, 6.491], [4.563, 8.34, 8.125], [8.443, 9.614, 11.71], [1.916, 9.595, 5.242], [5.739, 5.488, 10.006], [0.292, 7.362, 5.117], [2.853, 8.608, 10.566], [5.926, 2.225, 11.718], [8.717, 0.44, 5.818], [3.476, 9.358, 5.692], [0.119, 4.393, 5.535], [10.071, 3.192, 6.529], [8.443, 0.389, 12.701], [9.642, 1.796, 5.817], [0.574, 0.648, 8.317], [2.447, 7.058, 10.977], [4.183, 0.824, 15.968], [7.165, 1.358, 12.325], [8.234, 5.179, 7.431], [7.511, 7.683, 10.158], [5.866, 0.78, 7.32], [7.305, 5.596, 22.343], [9.245, 5.269, 17.98], [5.556, 6.71, 22.052], [9.419, 4.211, 16.106], [7.304, 4.224, 23.815], [7.954, 7.059, 17.599], [2.058, 2.933, 23.443], [4.36, 6.836, 16.518], [3.807, 4.224, 23.814], [7.21, -0.021, 20.286], [9.056, 8.183, 23.439], [5.519, 5.14, 15.935], [2.059, 9.438, 21.856], [2.045, 0.514, 17.412], [9.068, 4.306, 19.821], [3.309, 2.687, 19.074], [3.805, 5.596, 22.34], [3.806, 9.474, 23.815], [10.806, 0.35, 22.339], [10.806, 4.226, 23.816], [3.806, 1.783, 23.87], [7.306, 7.033, 23.868], [3.902, 0.993, 18.208], [2.058, 4.188, 21.859], [3.777, 6.436, 18.528], [10.731, 3.0, 19.617], [4.858, 9.665, 17.892], [7.526, 7.698, 13.683], [7.126, 8.152, 19.1], [9.054, 4.188, 21.86], [9.056, 2.932, 23.442], [4.286, 7.746, 19.8], [10.806, 1.785, 23.867], [3.805, 7.032, 23.865], [5.556, 1.461, 22.052], [10.806, 7.036, 23.867], [5.385, 5.136, 18.013], [6.855, 0.559, 15.993], [9.422, 7.837, 16.503], [9.054, 9.438, 21.855], [2.101, 7.542, 17.619], [10.426, 0.184, 19.992], [5.731, 1.998, 17.936], [5.485, 6.088, 14.139], [9.056, 6.712, 22.051], [2.108, 9.126, 15.144], [7.348, 5.331, 20.203], [5.528, 9.255, 19.792], [4.131, 0.292, 20.076], [7.772, 2.888, 19.47], [2.025, 3.988, 19.802], [7.306, 0.347, 22.342], [5.83, 3.104, 15.603], [3.786, 5.137, 20.202], [10.805, 9.476, 23.808], [2.057, 8.183, 23.439], [5.556, 9.434, 21.858], [2.058, 1.464, 22.052], [8.838, 9.416, 19.753], [10.972, 6.513, 18.161], [5.557, 4.186, 21.857], [7.307, 1.783, 23.868], [7.307, 9.474, 23.814], [5.557, 8.18, 23.441], [10.883, 5.512, 20.136], [9.056, 1.464, 22.051], [3.806, 0.347, 22.343], [8.65, 9.642, 16.038], [2.056, 6.713, 22.05], [5.379, 9.662, 15.984], [10.805, 5.598, 22.343], [5.557, 2.932, 23.441], [3.82, 2.519, 14.502], [9.046, 6.287, 13.256], [5.104, 8.753, 14.263], [8.506, 10.252, 14.152], [10.368, 1.405, 18.154], [8.775, -0.147, 17.919], [4.534, 1.417, 11.26], [10.655, 3.248, 12.274], [2.428, 6.59, 15.53], [2.122, 5.181, 18.223], [2.535, 6.014, 13.262], [5.804, 3.697, 19.657], [9.614, 7.696, 19.022], [10.776, 2.954, 16.744], [1.085, 9.989, 13.197], [4.481, 5.444, 12.189], [0.548, 7.779, 12.896], [9.939, 1.075, 12.575], [2.391, 2.725, 12.229], [6.975, 8.479, 16.457], [7.513, 5.564, 16.146], [1.92, 1.063, 14.58]]}, "run_times": ["melt and quench of 2 cells with the learned potential PET-MAD, 64 runs (166 atoms): 2,301 to 6,951 s each on 4 vCPUs (AMD EPYC, Intel Xeon).", "r²SCAN relaxation in VASP, 128 runs (166 atoms): 1,410 to 22,341 s each on 16 vCPUs (AMD EPYC, Intel Xeon).", "HSE06 single point in VASP, 4 runs (166 atoms): 1,555 to 2,785 s each on 16 vCPUs (AMD EPYC, Intel Xeon)."]}